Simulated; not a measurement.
{"series": "Core levels after a step on β-Si₃N₄(0001) with 6.0 NH₂ and 6.0 NH per nm²: first MCl₄ binds at N–H and loses Cl as HCl; and in this step N₂H₄ replaces the grafted group's Cl with NHNH₂, releasing HCl", "what_changes": "the central atom M", "about": "These values are gathered from the members' own records, and the series may have further members that aren't given here. A pair of members is compared in the methods that have both. The methods disagree on it if two put it in opposite orders, each by more than any stated margin, and it's otherwise too close to tell if one is within that margin. Signs are counted likewise. A percentage is null where the mean size is within the margin. Agreement between methods doesn't show that they're right.", "quantities": [{"quantity": "Cl 2p3/2 binding energy from the clean face's vacuum level, in eV", "methods_and_checks": ["Plane-wave PAW DFT in VASP 6.6.1, as the difference of total energies with and without a core hole, corrected on a surface for the hole's periodic images. Each functional takes the same structure, which r²SCAN+rVV10 in our DFT code relaxed, mostly from a learned potential's proposal. Each element's binding energies are tied to one measured line, so the functionals' agreement on their size shows little, and it's their changes between members that test them. The runs have a frozen core, and on our test molecules r²SCAN's 2p shifts of Al, Si, P and S were on average 6 to 7% larger than all-electron PySCF's, by up to 0.6 eV, and some metals' were off by as large a share or more. A small shift whose initial- and final-state parts nearly cancel can be off by a larger one. A member with unlike atoms of an element gives the sort that its note names. Unless the quantity names an element, that atom can be of another element from one member to the next, as the one that binds comes first. Outside metals each face has its own zero, its vacuum level, so a change of binding energy between faces includes that of their potentials, and spectra wouldn't show it as it stands. Members can differ in their site and coverage, and their own records have the known errors."], "members": [{"member": "Hf", "note": "2p3/2 of Cl in Cl2H3HfN2, bonded to Hf; its sort is unchecked against measurements", "r²SCAN": 202.04, "HSE06": 202.02, "PBEsol": 202.11}, {"member": "Si", "note": "2p3/2 of Cl in Cl2H3N2Si, bonded to Si; its own record has a doubt; its sort is unchecked against measurements", "r²SCAN": 204.22, "HSE06": 204.21, "PBEsol": 204.17}], "agreement": {"margin": 0.1, "all methods": {"on_each_member's_sign": {"agree": 2, "disagree": 0}, "on_each_pair's_order": {"agree": 1, "disagree": 0}}, "HSE06 against r²SCAN": {"on_each_member's_sign": {"agree": 2, "disagree": 0}, "on_each_pair's_order": {"agree": 1, "disagree": 0}, "mean_difference": -0.015, "mean_absolute_difference_as_percent_of_the_mean_size": 0.0, "mean_absolute_difference_in_changes_between_members_as_percent_of_their_mean_size": 0.5}, "PBEsol against r²SCAN": {"on_each_member's_sign": {"agree": 2, "disagree": 0}, "on_each_pair's_order": {"agree": 1, "disagree": 0}, "mean_difference": 0.01, "mean_absolute_difference_as_percent_of_the_mean_size": 0.0, "mean_absolute_difference_in_changes_between_members_as_percent_of_their_mean_size": 5.5}}}, {"quantity": "N 1s binding energy from the clean face's vacuum level, in eV", "methods_and_checks": ["Plane-wave PAW DFT in VASP 6.6.1, as the difference of total energies with and without a core hole, corrected on a surface for the hole's periodic images. Each functional takes the same structure, which r²SCAN+rVV10 in our DFT code relaxed, mostly from a learned potential's proposal. Each element's binding energies are tied to one measured line, so the functionals' agreement on their size shows little, and it's their changes between members that test them. The runs have a frozen core, and on our test molecules r²SCAN's 2p shifts of Al, Si, P and S were on average 6 to 7% larger than all-electron PySCF's, by up to 0.6 eV, and some metals' were off by as large a share or more. A small shift whose initial- and final-state parts nearly cancel can be off by a larger one. A member with unlike atoms of an element gives the sort that its note names. Unless the quantity names an element, that atom can be of another element from one member to the next, as the one that binds comes first. Outside metals each face has its own zero, its vacuum level, so a change of binding energy between faces includes that of their potentials, and spectra wouldn't show it as it stands. Members can differ in their site and coverage, and their own records have the known errors."], "members": [{"member": "Hf", "note": "1s of N in Cl2H3HfN2, bonded to H, N and Hf; its sort is unchecked against measurements", "r²SCAN": 402.2, "HSE06": 402.24, "PBEsol": 402.33}, {"member": "Si", "note": "1s of N in Cl2H3N2Si, bonded to 2 H and N; its own record has a doubt; its sort is unchecked against measurements", "r²SCAN": 404.49, "HSE06": 404.51, "PBEsol": 404.46}], "agreement": {"margin": 0.1, "all methods": {"on_each_member's_sign": {"agree": 2, "disagree": 0}, "on_each_pair's_order": {"agree": 1, "disagree": 0}}, "HSE06 against r²SCAN": {"on_each_member's_sign": {"agree": 2, "disagree": 0}, "on_each_pair's_order": {"agree": 1, "disagree": 0}, "mean_difference": 0.03, "mean_absolute_difference_as_percent_of_the_mean_size": 0.0, "mean_absolute_difference_in_changes_between_members_as_percent_of_their_mean_size": 0.9}, "PBEsol against r²SCAN": {"on_each_member's_sign": {"agree": 2, "disagree": 0}, "on_each_pair's_order": {"agree": 1, "disagree": 0}, "mean_difference": 0.05, "mean_absolute_difference_as_percent_of_the_mean_size": 0.0, "mean_absolute_difference_in_changes_between_members_as_percent_of_their_mean_size": 7.0}}}, {"quantity": "shift from the substrate's own line, of a surface atom that the species has changed, in eV", "methods_and_checks": ["Plane-wave PAW DFT in VASP 6.6.1, as the difference of total energies with and without a core hole, corrected on a surface for the hole's periodic images. Each functional takes the same structure, which r²SCAN+rVV10 in our DFT code relaxed, mostly from a learned potential's proposal. Each element's binding energies are tied to one measured line, so the functionals' agreement on their size shows little, and it's their changes between members that test them. The runs have a frozen core, and on our test molecules r²SCAN's 2p shifts of Al, Si, P and S were on average 6 to 7% larger than all-electron PySCF's, by up to 0.6 eV, and some metals' were off by as large a share or more. A small shift whose initial- and final-state parts nearly cancel can be off by a larger one. A member with unlike atoms of an element gives the sort that its note names. Unless the quantity names an element, that atom can be of another element from one member to the next, as the one that binds comes first. Outside metals each face has its own zero, its vacuum level, so a change of binding energy between faces includes that of their potentials, and spectra wouldn't show it as it stands. Members can differ in their site and coverage, and their own records have the known errors."], "members": [{"member": "Hf", "note": "1s of surface N bonded to 2 Si, and to Hf of the species; its sort is unchecked against measurements", "r²SCAN": -0.63, "HSE06": -0.62, "PBEsol": -0.57}, {"member": "Si", "note": "1s of surface N bonded to H and Si, and to Si of the species; its own record has a doubt; its sort is unchecked against measurements", "r²SCAN": 1.19, "HSE06": 1.19, "PBEsol": 1.13}], "agreement": {"margin": 0.1, "all methods": {"on_each_member's_sign": {"agree": 2, "disagree": 0}, "on_each_pair's_order": {"agree": 1, "disagree": 0}}, "HSE06 against r²SCAN": {"on_each_member's_sign": {"agree": 2, "disagree": 0}, "on_each_pair's_order": {"agree": 1, "disagree": 0}, "mean_difference": 0.005, "mean_absolute_difference_as_percent_of_the_mean_size": 0.5, "mean_absolute_difference_in_changes_between_members_as_percent_of_their_mean_size": 0.5}, "PBEsol against r²SCAN": {"on_each_member's_sign": {"agree": 2, "disagree": 0}, "on_each_pair's_order": {"agree": 1, "disagree": 0}, "mean_difference": 0.0, "mean_absolute_difference_as_percent_of_the_mean_size": 6.6, "mean_absolute_difference_in_changes_between_members_as_percent_of_their_mean_size": 6.6}}}]}